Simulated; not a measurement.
{"formula": "Sr4GdBiO8", "space_group": "P2/m", "property": "band gap", "method": {"name": "HSE06, without phonons or spin–orbit coupling, but for the values that name the coupling", "program": "dft", "known_error": "In our tests on 150 semiconductors to which it gave 1 to 4 eV, HSE06 missed the measured gap by 0.3 eV on average, and was up to about 1 eV too narrow in ionic ones."}, "notes": ["Whether the gap is direct is judged in the zone of the magnetic cell, which is twice as large as the crystal's primitive cell and folds its bands.", "That is with the moments along c, and is only an estimate, since a magnet's band edges may be other states in the two methods.", "The remaining notes are on the crystal's structure and ground state.", "r²SCAN can choose the wrong magnetic order, or give one to a crystal that really has none."], "structure": {"cell": {"a": 6.194, "b": 3.524, "c": 10.252, "beta": 90.36}, "sites": [["Sr", "2m", 0.0643, 0, 0.311], ["Sr", "2m", 0.4242, 0, 0.8271], ["Gd", "1b", 0, 0.5, 0], ["Bi", "1h", 0.5, 0.5, 0.5], ["O", "2m", 0.2322, 0, 0.055], ["O", "2m", 0.2868, 0, 0.5443], ["O", "2n", 0.1437, 0.5, 0.795], ["O", "2n", 0.3696, 0.5, 0.3167]], "relaxed_in": "r²SCAN", "starting_structure": "a calculated one, made by putting other elements into a structure from the Materials Project or the Crystallography Open Database and relaxing it with the learned potential PET-OMat"}, "values": {"band_gap_eV": 1.25, "gap_type": "indirect", "least_direct_gap_eV": 1.36, "band_gap_with_spin_orbit_eV": 1.25}, "ground_state": {"method": "r²SCAN", "program": "dft", "energy_above_hull_meV_per_atom": 47, "band_gap_eV": 0.38, "band_gap_with_spin_orbit_eV": 0.38, "magnetic_order": "antiferromagnetic"}, "notes_on_the_results": {"notes": ["Spin–orbit coupling doesn't change the gap in r²SCAN on this structure, and so is taken not to change HSE06's.", "The coupling changes the ground state's gap by at most a third, and on average narrows its direct gaps by under a third of the least one, so the bands are taken not to be inverted by it."]}, "run_times": {"this_property": ["HSE06 single point with band energies (28 atoms, 15 k-points, bands at 6 k-points, spin-polarised): 46 s on 16 vCPUs (Intel Xeon)."]}}